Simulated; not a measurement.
{"series": "The step along [010] on TiN(100)", "what_changes": "the terraces' width", "about": "These values are gathered from the members' own records, and the series may have further members that aren't given here. A pair of members is compared in the methods that have both. The methods disagree on it if two put it in opposite orders, each by more than any stated margin, and it's otherwise too close to tell if one is within that margin. Signs are counted likewise. A percentage is null where the mean size is within the margin. Agreement between methods doesn't show that they're right.", "quantities": [{"quantity": "the step's energy, in meV/Å", "methods_and_checks": ["Single points in VASP on PBEsol's structures, each stretched to the method's own bulk lattice, at 0 K and with no reconstruction. The slabs are about 18 Å thick, with 0.3 eV of smearing. The method missed our check against 13 measured step energies: r²SCAN+rVV10 was within 20% on Cu, Ag, Pt and Pb, but far off on TiN(111) and Nb(110). Its dipoles were 28% and 76% under two measured ones."], "members": [{"member": "4.2 Å, on (201)", "note": "The thinner slab moves PBEsol's dipole of -0.018 debye by 0.009, so the dipoles are only rough.", "r²SCAN+rVV10": 289.4, "PBEsol": 281.0, "RPBE": 231.7, "LDA": 299.6}, {"member": "6.3 Å, on (301)", "note": "The thinner slab moves PBEsol's dipole of -0.008 debye by 0.024, so the dipoles are only rough.", "r²SCAN+rVV10": 262.3, "PBEsol": 255.7, "RPBE": 203.7, "LDA": 274.3}, {"member": "10.5 Å, on (501)", "note": "The thinner slab moves PBEsol's dipole of 0.004 debye by 0.019, so the dipoles are only rough.", "r²SCAN+rVV10": 251.8, "PBEsol": 244.8, "RPBE": 192.0, "LDA": 263.6}, {"member": "12.6 Å, on (601)", "note": "The thinner slab moves PBEsol's dipole of 0.008 debye by 0.023, so the dipoles are only rough.", "r²SCAN+rVV10": 242.9, "PBEsol": 236.0, "RPBE": 182.5, "LDA": 255.3}], "agreement": {"margin": 3.0, "all methods": {"on_each_member's_sign": {"agree": 4, "disagree": 0}, "on_each_pair's_order": {"agree": 6, "disagree": 0}}, "PBEsol against r²SCAN+rVV10": {"on_each_member's_sign": {"agree": 4, "disagree": 0}, "on_each_pair's_order": {"agree": 6, "disagree": 0}, "mean_difference": -7.23, "mean_absolute_difference_as_percent_of_the_mean_size": 2.8, "mean_absolute_difference_in_changes_between_members_as_percent_of_their_mean_size": 3.7}, "RPBE against r²SCAN+rVV10": {"on_each_member's_sign": {"agree": 4, "disagree": 0}, "on_each_pair's_order": {"agree": 6, "disagree": 0}, "mean_difference": -59.1, "mean_absolute_difference_as_percent_of_the_mean_size": 22.6, "mean_absolute_difference_in_changes_between_members_as_percent_of_their_mean_size": 6.2}, "LDA against r²SCAN+rVV10": {"on_each_member's_sign": {"agree": 4, "disagree": 0}, "on_each_pair's_order": {"agree": 6, "disagree": 0}, "mean_difference": 11.6, "mean_absolute_difference_as_percent_of_the_mean_size": 4.4, "mean_absolute_difference_in_changes_between_members_as_percent_of_their_mean_size": 4.5}}}, {"quantity": "the step's dipole, in debye for each period", "methods_and_checks": ["Single points in VASP on PBEsol's structures, each stretched to the method's own bulk lattice, at 0 K and with no reconstruction. The slabs are about 18 Å thick, with 0.3 eV of smearing. The method missed our check against 13 measured step energies: r²SCAN+rVV10 was within 20% on Cu, Ag, Pt and Pb, but far off on TiN(111) and Nb(110). Its dipoles were 28% and 76% under two measured ones."], "members": [{"member": "4.2 Å, on (201)", "note": "The thinner slab moves PBEsol's dipole of -0.018 debye by 0.009, so the dipoles are only rough.", "r²SCAN+rVV10": -0.035, "PBEsol": -0.018, "RPBE": -0.021, "LDA": -0.019}, {"member": "6.3 Å, on (301)", "note": "The thinner slab moves PBEsol's dipole of -0.008 debye by 0.024, so the dipoles are only rough.", "r²SCAN+rVV10": -0.023, "PBEsol": -0.008, "RPBE": -0.012, "LDA": -0.01}, {"member": "10.5 Å, on (501)", "note": "The thinner slab moves PBEsol's dipole of 0.004 debye by 0.019, so the dipoles are only rough.", "r²SCAN+rVV10": -0.008, "PBEsol": 0.004, "RPBE": -0.001, "LDA": 0.002}, {"member": "12.6 Å, on (601)", "note": "The thinner slab moves PBEsol's dipole of 0.008 debye by 0.023, so the dipoles are only rough.", "r²SCAN+rVV10": -0.002, "PBEsol": 0.008, "RPBE": 0.002, "LDA": 0.005}], "agreement": {"margin": 0.02, "all methods": {"on_each_member's_sign": {"agree": 0, "disagree": 0, "too_close_to_tell": 4}, "on_each_pair's_order": {"agree": 1, "disagree": 0, "too_close_to_tell": 5}}, "PBEsol against r²SCAN+rVV10": {"on_each_member's_sign": {"agree": 0, "disagree": 0, "too_close_to_tell": 4}, "on_each_pair's_order": {"agree": 2, "disagree": 0, "too_close_to_tell": 4}, "mean_difference": 0.0135, "mean_absolute_difference_as_percent_of_the_mean_size": null, "mean_absolute_difference_in_changes_between_members_as_percent_of_their_mean_size": null}, "RPBE against r²SCAN+rVV10": {"on_each_member's_sign": {"agree": 1, "disagree": 0, "too_close_to_tell": 3}, "on_each_pair's_order": {"agree": 1, "disagree": 0, "too_close_to_tell": 5}, "mean_difference": 0.009, "mean_absolute_difference_as_percent_of_the_mean_size": null, "mean_absolute_difference_in_changes_between_members_as_percent_of_their_mean_size": null}, "LDA against r²SCAN+rVV10": {"on_each_member's_sign": {"agree": 0, "disagree": 0, "too_close_to_tell": 4}, "on_each_pair's_order": {"agree": 2, "disagree": 0, "too_close_to_tell": 4}, "mean_difference": 0.0115, "mean_absolute_difference_as_percent_of_the_mean_size": null, "mean_absolute_difference_in_changes_between_members_as_percent_of_their_mean_size": null}}}]}